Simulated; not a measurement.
{"formula": "Gd3Mg3CuGa2", "space_group": "P-62m", "property": "Mössbauer parameters", "of": {"nucleus": "155Gd"}, "method": {"name": "r²SCAN", "program": "dft", "known_error": "In our tests its isomer shifts missed 17 measured ones by 0.02 mm/s on average, of a range of 0.7."}, "notes": ["The parameters are for atoms at rest. Velocities are for the γ ray of 86.5 keV. The coupling is eQVzz, for the ground level's tabulated quadrupole moment Q of +1270 mb (Stone, IAEA, INDC(NDS)-0833, 2021).", "The isomer shift is against a source in SmPd₃, from the density at the nucleus by a straight line that is fitted to the measured shifts of 17 sites. Thirteen of those sites are in closely related silicides, and none is in an oxide. In our tests on three metals, Vzz was 0.4 to 1.6 times the measured one.", "Spin–orbit coupling is left out, which can move the gradients at and beside Gd. In our tests it moved some heavy elements' by next to nothing, and Bi's in Bi₂Se₃ by over half.", "The gradients are those of the magnetic state, whose order, uneven filling of the orbitals or slight distortion can give a site a gradient or an asymmetry that the structure's symmetry forbids.", "Where the asymmetry is near 1, the signs and Vzz's axis say little.", "A range runs over a site's atoms, which the magnetic state makes differ.", "The remaining notes are on the crystal's structure and ground state.", "r²SCAN can choose the wrong magnetic order in a metal."], "structure": {"cell": {"a": 7.319, "c": 4.372}, "sites": [["Gd", "3f", 0.4144, 0, 0], ["Mg", "3g", 0.7602, 0, 0.5], ["Cu", "1a", 0, 0, 0], ["Ga", "2d", "1/3", "2/3", 0.5]], "relaxed_in": "r²SCAN", "starting_structure": "a calculated one from the Open Quantum Materials Database"}, "values": {"sites": {"Gd": {"isomer_shift_mm_per_s": 0.36, "quadrupole_coupling_mm_per_s": 4.5, "Vzz_1e21_V_per_m2": 10.2, "asymmetry": {"from": 0.95, "to": 0.99}}}}, "ground_state": {"method": "r²SCAN", "program": "dft", "energy_above_hull_meV_per_atom": 0, "magnetic_order": "antiferromagnetic"}, "notes_on_the_results": {"notes": ["At Gd the asymmetry is so near 1 that the quadrupole coupling and Vzz have no sign.", "No hyperfine field is given, since in our tests at Eu and Gd its contact part was 3 to 8 times the whole measured field."]}, "run_times": {"this_property": ["r²SCAN single point with electric field gradients, 2 runs (18 atoms, spin-polarised): 4.6 min (576 k-points) and 7.3 min (240 k-points) on 16 vCPUs (Intel Xeon)."]}}